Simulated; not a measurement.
{"formula": "Y4MgZn2Ga", "space_group": "R-3m", "property": "optical response and colour of a metal", "method": {"name": "r²SCAN", "program": "dft", "known_error": "In our tests on 21 metals, its reflectance near 633 nm missed the measured one by 4 percentage points in the median, but by 19 to 28 in copper, TiN and AuAl₂, and in an earlier test by 38 in VN."}, "notes": ["The spectrum is that of independent particles, without local fields or spin–orbit coupling. The free electrons' damping isn't calculated, but taken as 0.1 eV. The transitions between bands are smeared by 0.1 eV, and their lifetimes, which would smooth peaks and dips, are left out.", "A reflectance is a flat surface's at normal incidence, and the colour is that of its mirror reflection in daylight. They and ε are means over polarisations. The film is free-standing and has that mean ε, and the sunlight is AM1.5G. The sphere is far smaller than the wavelength, and a value for a range is a mean over photon energy.", "The lowest plasmon is taken as the first energy at which ε₁ rises through zero with an ε₂ under 2, or under 5 if that zero is sharp. The strongest peak of energy loss can lie far higher. Over 8 eV ε₁ often grazes zero, so the plasmon can be many eV wide, and another zero could have counted. Its energy hasn't been tested against measurement."], "structure": {"cell": {"a": 5.115, "c": 25.206}, "sites": [["Y", "6c", 0, 0, 0.1297], ["Y", "6c", 0, 0, 0.3809], ["Mg", "3a", 0, 0, 0], ["Zn", "6c", 0, 0, 0.2601], ["Ga", "3b", 0, 0, 0.5]], "relaxed_in": "r²SCAN", "starting_structure": "a calculated one from the Alexandria database"}, "values": {"unscreened_plasma_energy_of_free_electrons_eV": 3.25, "least_unscreened_plasma_energy_over_polarisations_eV": 3.17, "polarisation_of_plasmon_and_onset": "none, as they are those of the mean ε", "lowest_plasmon_eV": 12.84, "interband_onset_eV": null, "reflectance_percent": {"450 nm": 56, "550 nm": 53, "633 nm": 50, "650 nm": 50}, "permittivity_at_633_nm": {"ε1": 5.8, "ε2": 20}, "interband_ε2": {"0.5 eV": 19, "0.75 eV": 9.4, "1 eV": 14, "1.25 eV": 20, "1.5 eV": 20, "2 eV": 20, "3 eV": 13, "5 eV": 5.2}, "colour_CIELAB": {"L*": 78, "a*": -2, "b*": -2, "C*": 3}, "sunlight_absorbed_by_an_opaque_piece_percent": 48, "daylight_through_a_10_nm_film_percent": 21, "width_of_hyperbolic_range_eV": 0.0, "absorption_of_a_small_sphere_in_water_um2_per_um3": {"400 to 700 nm": 15, "700 to 1350 nm": 5.6}, "mean_interband_ε2_from_800_to_2500_nm": 16}, "ground_state": {"method": "r²SCAN", "program": "dft", "energy_above_hull_meV_per_atom": 36, "magnetic_order": "none"}, "notes_on_the_results": {"notes": ["The free electrons' plasma energy is 3.25 eV (3.3 across c and 3.2 along c). The mean ε₁ first rises through zero at 0.84 eV, but with an ε₂ of 11 that is too damped to count as a plasmon. The lowest zero that is sharp, or has little loss, is the plasmon at 12.84 eV.", "Up to 8 eV, the mean ε₂ of the transitions between bands has local peaks of 21 at 2.2 eV and 6.2 at 5.9 eV. It is already over 1 at 0.3 eV, the lowest energy that is looked at, so no onset is given. A clear window, in which it stays under 1 just above the plasmon, is looked for only where the plasmon lies under 5 eV.", "Between 0.5 and 5 eV, a small sphere of it in water absorbs with its most prominent peak at 0.82 eV, where its cross-section for each volume is 7.7 μm² per μm³ and ε is −3.7 + 11i for the polarisation that absorbs most. By 5 eV that cross-section has risen further, to 88. The sphere's plasmon needs ε₁ near −3.5 and a small ε₂.", "From 4.96 eV to 5.13 eV, ε₁ is negative for one polarisation and positive for another, and that is the widest of several such stretches. But to count as hyperbolic it has to be larger in size than ε₂ in both, and no such range is 0.05 eV wide. Within that stretch it comes nearest at 5.04 eV, where ε is −2.1 + 5.0i across c and 0.22 + 5.6i along c."]}, "run_times": {"this_property": ["r²SCAN single point with independent-particle optics (8 atoms, 392 k-points, 122 bands, k·p interpolation between the k-points): 66 s on 4 vCPUs (AMD EPYC)."]}}